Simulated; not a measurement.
{"formula": "Hf2TiNi4As4", "space_group": "Pm", "property": "electric field gradients and quadrupole couplings", "method": {"name": "r²SCAN", "program": "our DFT code", "known_error": "In our tests on 74 crystals, 83 quadrupole couplings of various elements lay typically 10% from the measured ones, and within 25% four times in five, though small ones can be far off."}, "notes": ["The gradients are for atoms at rest. Vzz is the tensor's principal value of largest size. A coupling is the size of eQVzz/h, for the isotope's tabulated quadrupole moment Q (Stone, IAEA, INDC(NDS)-0833, 2021). A site's number counts its element's sites in the structure's order.", "Spin–orbit coupling is left out, which can move the gradients at and beside Hf. In our tests it moved some heavy elements' by next to nothing, and Bi's in Bi₂Se₃ by over half.", "The gradient at Ni1, Ni2, Ni3 and Ni4 is less sure than the known error says. In our repeats of gradients over 0.3 × 10²¹ V/m² that passed our other checks, our DFT code's and VASP's sizes differed by over a quarter at 17 of 48 sites of Ni and 12 of 44 of Ir, against 4% of all others."], "caution": "Some of these results are doubtful; see the notes after them.", "values": {"sites": {"Hf1": {"Vzz_1e21_V_per_m2": -8.19, "asymmetry": 0.55, "isotope": "177Hf", "quadrupole_coupling_size_MHz": 667, "highest_NQR_line_MHz": 139}, "Hf2": {"Vzz_1e21_V_per_m2": -13.6, "asymmetry": 0.94, "isotope": "177Hf", "quadrupole_coupling_size_MHz": 1109, "highest_NQR_line_MHz": 215}, "Ti": {"Vzz_1e21_V_per_m2": -2.16, "asymmetry": 0.41, "isotope": "49Ti", "quadrupole_coupling_size_MHz": 12.9, "highest_NQR_line_MHz": 2.71}, "Ni1": {"Vzz_1e21_V_per_m2": -1.41, "asymmetry": 0.4, "isotope": "61Ni", "quadrupole_coupling_size_MHz": 5.52, "highest_NQR_line_MHz": 2.83}, "Ni2": {"Vzz_1e21_V_per_m2": -1.78, "asymmetry": 0.61, "isotope": "61Ni", "quadrupole_coupling_size_MHz": 6.98, "highest_NQR_line_MHz": 3.7}, "Ni3": {"Vzz_1e21_V_per_m2": 3.45, "asymmetry": 0.27, "isotope": "61Ni", "quadrupole_coupling_size_MHz": 13.5, "highest_NQR_line_MHz": 6.83}, "Ni4": {"Vzz_1e21_V_per_m2": 1.95, "asymmetry": 0.38, "isotope": "61Ni", "quadrupole_coupling_size_MHz": 7.65, "highest_NQR_line_MHz": 3.92}, "As1": {"Vzz_1e21_V_per_m2": -14.4, "asymmetry": 0.59, "Vzz_axis": "towards a neighbouring Hf", "isotope": "75As", "quadrupole_coupling_size_MHz": 108, "highest_NQR_line_MHz": 57.2}, "As2": {"Vzz_1e21_V_per_m2": -4.63, "asymmetry": 0.9, "Vzz_axis": "along b", "isotope": "75As", "quadrupole_coupling_size_MHz": 34.8, "highest_NQR_line_MHz": 19.6}, "As3": {"Vzz_1e21_V_per_m2": 4.54, "asymmetry": 0.46, "Vzz_axis": "at 56° to its shortest bond (to Ni)", "isotope": "75As", "quadrupole_coupling_size_MHz": 34.2, "highest_NQR_line_MHz": 17.7}, "As4": {"Vzz_1e21_V_per_m2": 10.9, "asymmetry": 0.21, "Vzz_axis": "towards a neighbouring Ni", "isotope": "75As", "quadrupole_coupling_size_MHz": 82.3, "highest_NQR_line_MHz": 41.4}}}, "structure": {"cell": {"a": 6.316, "b": 3.763, "c": 7.126, "beta": 89.9}, "sites": [["Hf", "1a", 0, 0, 0], ["Hf", "1b", 0.4595, 0.5, 0.4915], ["Ti", "1a", 0.5116, 0, 0.8658], ["Ni", "1a", 0.1266, 0, 0.626], ["Ni", "1a", 0.5984, 0, 0.2383], ["Ni", "1b", 0.3424, 0.5, 0.121], ["Ni", "1b", 0.8348, 0.5, 0.7393], ["As", "1a", 0.215, 0, 0.3071], ["As", "1a", 0.7544, 0, 0.5542], ["As", "1b", 0.224, 0.5, 0.8062], ["As", "1b", 0.7155, 0.5, 0.0689]], "relaxed_in": "r²SCAN", "starting_structure": "a calculated one from the Open Quantum Materials Database"}, "ground_state": {"method": "r²SCAN", "program": "our DFT code", "energy_above_hull_meV_per_atom": 13, "magnetic_order": "none"}, "notes_on_the_results": {"notes": ["By Löwdin's projections, As1's p orbital along the axis of Vzz holds 1.38 electrons, and the two across it 1.24 each on average; As2's p orbital along the axis of Vzz holds 1.32 electrons, and the two across it 1.29 each on average; As4's p orbital along the axis of Vzz holds 1.25 electrons, and the two across it 1.34 each on average. These counts move charge from anions to cations, so they compare only between sites with like neighbours, and to about 0.03 electron. In our tests an imbalance of under 0.2 electron followed the gradient poorly.", "At Hf1, Hf2, Ti, Ni1, Ni2, Ni3 and Ni4, a coarser mesh of k-points may change the gradient by up to a quarter, or by 0.04 × 10²¹ V/m² where it is small.", "Where the asymmetry is near 1, Vzz's sign and axis say little.", "The remaining notes are on the crystal's structure and ground state.", "The crystal lies 13 meV per atom above another structure of this formula, one from OQMD in space group Pm too but with its atoms arranged differently."]}, "run_times": {"this_property": ["Our DFT code, r²SCAN single point with electric field gradients, 2 runs (11 atoms): 27 s (512 k-points) and 68 s (1,080 k-points) on 16 vCPUs (AMD EPYC).", "Our DFT code, r²SCAN single point (11 atoms, 512 k-points): 43 s on 16 vCPUs (AMD EPYC).", "Together these used 37 vCPU-minutes."]}}